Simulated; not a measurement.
{"formula": "BaZn3Ga2", "space_group": "C2/m", "property": "Bader charges", "method": {"name": "r²SCAN, with Bader's analysis of the density", "program": "our DFT code", "known_error": "In our tests on over 100 crystals, our DFT code's and VASP's mean charges of an element differed by 0.01 e in the median, and by about 0.3 e at most, in perchlorates, where our DFT code's match a calculation with all the electrons."}, "notes": ["A Bader charge is not an oxidation state: in a salt it's usually smaller, and in an alloy it also counts how the atoms share the space.", "Our own script averages the atoms' charges, and gives any maximum of the density on a bond between two like atoms of a non-metal or metalloid to those atoms.", "Electrons between the atoms, as in an electride, count as an atom's unless the density has a maximum there."], "values": {"mean_charges_e": {"Ba": 1.14, "Zn": -0.07, "Ga": -0.47}, "mean_basin_volumes_Å3": {"Ba": 26.2, "Zn": 17.3, "Ga": 22.0}}, "structure": {"cell": {"a": 17.291, "b": 4.291, "c": 7.251, "beta": 114.65}, "sites": [["Ba", "4i", 0.1101, 0, 0.1239], ["Zn", "4i", 0.0768, 0, 0.6039], ["Zn", "4i", 0.3196, 0, 0.1298], ["Zn", "4i", 0.3298, 0, 0.4971], ["Ga", "4i", 0.2355, 0, 0.7281], ["Ga", "4i", 0.4982, 0, 0.308]], "relaxed_in": "r²SCAN", "starting_structure": "a calculated one from the Alexandria database"}, "ground_state": {"method": "r²SCAN", "program": "our DFT code", "energy_above_hull_meV_per_atom": 109, "magnetic_order": "none"}, "run_times": {"this_property": ["Our DFT code, r²SCAN single point with Bader charges (12 atoms, 384 k-points): 15 s on 16 vCPUs (AMD EPYC)."]}}